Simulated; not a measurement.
{"formula": "Ca3CoO6", "space_group": "C2", "property": "band gap", "method": {"name": "HSE06, without phonons or spin–orbit coupling", "program": "dft", "known_error": "In our tests on 44 magnetic insulators of 3d metals, HSE06 missed the measured gap, mostly an edge of absorption, by 0.7 eV on average, and was usually too wide."}, "notes": ["HSE06's band edges were sought on its k-mesh, at points where the ground state's bands lie at or near their edges, and where its own levels pointed to a narrower gap. So a place that symmetry doesn't fix is usually taken from those bands, and is only rough.", "HSE06 can hold up moments and open a false gap in a compound that is really a metal, as many with one d electron or a mixed valence are.", "Coordinates of k are in the reciprocal axes of the conventional cell.", "The remaining notes are on the crystal's structure and ground state.", "r²SCAN+U can choose the wrong magnetic order, or give one to a crystal that really has none."], "caution": "The crystal's structure or ground state is in some doubt; see the notes after the results.", "structure": {"cell": {"a": 15.101, "b": 8.778, "c": 9.126, "beta": 123.79}, "sites": [["Ca", "2a", 0, 0, 0], ["Ca", "2b", 0, 0.4849, 0.5], ["Ca", "4c", 0.075, 0.6709, 0.2473], ["Ca", "4c", 0.0755, 0.1748, 0.7494], ["Ca", "4c", 0.1721, 0.0254, 0.4953], ["Ca", "4c", 0.1792, 0.527, 0.0037], ["Ca", "4c", 0.2469, 0.697, 0.7474], ["Co", "4c", 0.1249, 0.8441, 0.8819], ["Co", "4c", 0.1322, 0.3481, 0.3815], ["O", "4c", 0.007, 0.9178, 0.2647], ["O", "4c", 0.0155, 0.4242, 0.7782], ["O", "4c", 0.0831, 0.6613, 0.7326], ["O", "4c", 0.0862, 0.188, 0.2328], ["O", "4c", 0.0898, 0.2457, 0.5118], ["O", "4c", 0.0903, 0.7488, 0.0177], ["O", "4c", 0.1549, 0.9439, 0.7213], ["O", "4c", 0.1608, 0.0244, 0.0124], ["O", "4c", 0.1605, 0.5136, 0.5092], ["O", "4c", 0.1694, 0.4514, 0.2358], ["O", "4c", 0.2336, 0.7734, 0.485], ["O", "4c", 0.2413, 0.2813, 0.9931]], "relaxed_in": "r²SCAN+U (U = 2.3 eV on Co)", "starting_structure": "a calculated one from the Materials Project"}, "values": {"band_gap_eV": 1.56, "gap_type": "direct", "valence_top_at": "near k = (0, 0.67, 0)", "conduction_bottom_at": "near k = (0, 0.67, 0)", "least_direct_gap_eV": 1.56, "sizes_of_the_largest_moments_within_atomic_spheres_μB": {"Co": 1.68, "O": 0.56}}, "ground_state": {"method": "r²SCAN+U", "program": "dft", "energy_above_hull_meV_per_atom": 168, "band_gap_eV": 0.48, "magnetic_order": "ferromagnetic", "kind_of_order_is_decided_in_this_method": false}, "notes_on_the_results": {"notes": ["Both edges belong to the minority spin.", "The remaining notes are on the crystal's structure and ground state.", "The magnetic order is undecided, since the lowest states are too close to rank with confidence.", "The gap depends on the order: in r²SCAN+U and on the same k-points, another state, with opposed spins and no net moment, has a gap that is 0.06 eV wider."]}, "run_times": {"this_property": ["HSE06 single point with band energies (40 atoms, 16 k-points, bands at 5 k-points, spin-polarised): 2.1 min on 32 vCPUs (AMD EPYC)."]}}